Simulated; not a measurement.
{"formula": "K6CoS4", "space_group": "P6_3mc", "property": "lattice thermal conductivity", "of": {"temperature_K": 600}, "method": {"name": "the phonons' Boltzmann equation with three-phonon, four-phonon and isotope scattering but none by spins, and wave-like tunnelling between branches, on forces from r²SCAN+rVV10", "program": "The DFT code, phono3py 4.13 and FourPhonon 1.3, with our own scripts for the force constants", "known_error": "In our tests near 300 K, some in PBEsol, crystals that were too anharmonic for this method or had imaginary modes came out at 0.3 to 4 times the measured value."}, "notes": ["The crystal is taken as perfectly ordered, and any mixing of its elements on one kind of site, as in a solid solution, would usually lower the conductivity, and greatly if their masses differ widely.", "The forces are those of the antiferromagnetic state that was calculated, at 0 K. Heat that the spins carry is left out, and so is their scattering of phonons. That scattering would lower the lattice's part, above all where the spins are disordered. In our test at 300 K, MnF₂, MnO and MnTe, and NiO and Fe₂O₃ with a U, came out at 0.7 to 1.4 times their measured conductivities, but Cr₂O₃ at 3.4 times.", "An element's sites are numbered in the order in which the structure lists them.", "Wavevectors q are in the reciprocal axes of the conventional cell.", "The remaining notes are on the crystal's structure and ground state.", "Without a U, the gap in r²SCAN+rVV10 of a compound with moments on an open d shell can be several times too narrow.", "r²SCAN+rVV10 can choose the wrong magnetic order, or give one to a crystal that really has none."], "caution": "Some of these results are doubtful; see the notes after them.", "structure": {"cell": {"a": 9.71, "c": 7.552}, "sites": [["K", "6c", 0.1467, 0.8533, 0], ["K", "6c", 0.472, 0.528, 0.3195], ["Co", "2b", "1/3", "2/3", 0.7046], ["S", "2b", "1/3", "2/3", 0.0177], ["S", "6c", 0.1992, 0.8008, 0.6071]], "relaxed_in": "r²SCAN+rVV10", "starting_structure": "a calculated one from the Materials Project"}, "values": {"conductivity_W_per_m_K": null}, "ground_state": {"method": "r²SCAN+rVV10", "program": "dft", "energy_above_hull_meV_per_atom": 0, "magnetic_order": "antiferromagnetic"}, "notes_on_the_results": {"notes": ["The conductivity isn't settled, since in displacements as large as thermal motion's at 600 K the cubic forces are 37.4% of the harmonic ones, and we trust force constants of the lattice at rest only up to 30%. Its phonons' widths are on average 7.1% of their frequencies. The fitted force constants give no imaginary phonon.", "The solution itself came to 0.82 W/(m K), as a mean over directions. That and the figures below may be far off, and count as no values. In our tests, crystals that were too anharmonic mostly came out at 0.4 to 0.9 times their measured conductivities, but CuI at 4 times. The force constants were fitted to the forces in 64 randomly displaced supercells, with Born charges found by perturbation theory with PBEsol+U, on the crystal as relaxed in that, with a U of 3.32 eV on Co.", "By direction, the solution came to 0.81 W/(m K) in the plane of a and b, and 0.83 along c.", "The heat capacity is 1.46 MJ/(m³ K). In displacements as large as classical thermal motion's, the cubic forces are 37% of the harmonic ones. The strongest bonds set that figure, which says little of a loosely held atom. Over all the modes, most of which carry little heat, the phonons' widths are on average 7.1% of their frequencies. Four-phonon collisions make 13% of the scattering of those that carry the heat.", "Half of the heat is carried by phonons below 36 cm⁻¹, and nine tenths below 86, in a spectrum that reaches 288 and whose widest gap runs from 224 to 248. Half is carried by free paths of over 13 nm, in modes that hold 0.54% of the heat capacity. Half is carried by phonons that are faster than 2.2 km/s, and half by those that live longer than 5.5 ps. These medians follow whichever modes still carry the heat, so more scattering can raise them.", "By frequency, in steps of 20 cm⁻¹ from zero, the shares of the heat are 18, 43, 19, 8, 2, 2 and 3%, with 4% above 140. By branch, counted from the lowest at each wavevector, the first 6 carry 27, 25, 26, 3, 3 and 1%, and the other 60 together 14%.", "These are the 8 modes with the largest shares of the heat on this mesh of 343 wavevectors, each with its number of equivalent wavevectors, its frequency, speed and lifetime, and their joint share: branch 3 at q = (1/7, 0, 0), ×6, 26 cm⁻¹, 4.5 km/s, 11 ps, 7.5%; branch 3 at q = (1/7, 0, 1/7), ×12, 37 cm⁻¹, 4.0 km/s, 5.5 ps, 6.2%; branch 1 at q = (1/7, 0, 1/7), ×12, 19 cm⁻¹, 2.2 km/s, 16 ps, 5.5%; branch 2 at q = (1/7, 0, 0), ×6, 14 cm⁻¹, 2.5 km/s, 22 ps, 4.8%; branch 1 at q = (1/7, 0, 0), ×6, 14 cm⁻¹, 2.4 km/s, 22 ps, 4.5%; branch 2 at q = (1/7, 0, 1/7), ×12, 21 cm⁻¹, 2.4 km/s, 11 ps, 4.1%; branch 3 at q = (0, 0, 1/7), ×2, 26 cm⁻¹, 4.0 km/s, 13 ps, 3.1%; branch 1 at q = (1/7, 1/7, 1/7), ×12, 26 cm⁻¹, 2.1 km/s, 8.6 ps, 2.0%. The modes nearest Γ also stand for the longer waves that the mesh misses, so their shares, and those of the lowest frequencies, depend on the mesh.", "It would be 11% higher without four-phonon scattering, the same with one isotope of each element, and the same by relaxation times, which treat every collision as resisting the flow. Tunnelling between modes gives 32% of it, or 0.26 W/(m K), which is left out of the shares of the heat above. Our own correction for the longest sound waves, which phono3py's mesh samples poorly, gives 11% of the conductivity. In grains of 100 nm, whose walls scatter every phonon, it is 0.72 W/(m K), or 88% as much. That includes 0.26 W/(m K) of tunnelling, which was calculated again with the walls' scattering added to the modes' widths. Of the heat in those grains, tunnelling aside, half is carried below 37 cm⁻¹ and nine tenths below 105, and the lowest three branches carry 74%. Tunnelling isn't calculated again for the mean values without four-phonon scattering and with one isotope of each element, but is held at 0.26 W/(m K).", "By the fitted force constants, the lowest optical mode at Γ is 68 cm⁻¹, moving the atoms mostly perpendicular to c, with 75% of its kinetic energy on K (54% on K1 and 22% on K2) and 22% on S (18% on S1); and the lowest mode of the waves that double the cell, at M, is 39 cm⁻¹, moving the atoms mostly perpendicular to c, with 53% of its kinetic energy on K (27% on K1 and 26% on K2), 31% on S (21% on S2) and 16% on Co. Under 40 cm⁻¹ the fit can be off by tens of cm⁻¹, and can hide a weak instability. A mode can be low because its atoms are heavy, so these shares needn't show which atom is held most loosely.", "At 600 K its phonons are strongly damped. Heat then also shifts their frequencies, which is left out, and can change the value by a third or more.", "A separate calculation of its harmonic spectrum, by frozen waves, found no imaginary mode at its own wavevectors."]}, "run_times": {"this_property": ["Drawing of randomly displaced supercells: 2 s on 4 vCPUs (AMD EPYC).", "r²SCAN+rVV10 single point, 68 runs (spin-polarised): from 23 s (66 atoms, 4 k-points) to 3.8 min (110 atoms, 12 k-points) on 16 vCPUs, summing to 59 min.", "PBEsol+U single point, 4 runs (22 atoms, spin-polarised): from 21 s (12 k-points, light settings) to 34 s (3×3×3 k-mesh) on 4 vCPUs (AMD EPYC), summing to 1.8 min.", "PBEsol+U single point (22 atoms, 80 k-points, spin-polarised): 13 s on 16 vCPUs (AMD EPYC).", "PBEsol+U search for the lowest filling of the orbitals, 2 runs (22 atoms, 2×2×2 k-mesh, spin-polarised, light settings): 24 to 65 s each on 4 vCPUs (AMD EPYC).", "PBEsol+U relaxation (22 atoms, 3×3×3 k-mesh, spin-polarised, 4 steps): 18 s on 16 vCPUs (AMD EPYC).", "PBEsol+U single point with band energies, 2 runs (22 atoms, 80 k-points, spin-polarised): 25 s (bands at 27 k-points) and 41 s (bands at 51 k-points) on 16 vCPUs (AMD EPYC).", "PBEsol+U DFPT permittivity and Born charges with their ground state (22 atoms, 36 k-points, further k-points of its own for the field's response, spin-polarised): 92 s on 16 vCPUs (AMD EPYC).", "phono3py and FourPhonon, phonon Boltzmann transport with three-phonon scattering and randomly sampled four-phonon processes, after a fit of force constants to given forces (22 atoms, 343 three-phonon q-points): 3.0 min on 16 vCPUs (AMD EPYC).", "Together these used 18 vCPU-hours."]}}